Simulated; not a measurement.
{"series": "Scattering at one chosen face of each conductor, flat and bare", "what_changes": "the conductor, and with it the face", "about": "These values are gathered from the members' own records, and the series may have further members that aren't given here. A pair of members is compared in the methods that have both. The methods disagree on it if two put it in opposite orders, each by more than any stated margin, and it's otherwise too close to tell if one is within that margin. Signs are counted likewise. A percentage is null where the mean size is within the margin. Agreement between methods doesn't show that they're right.", "quantities": [{"quantity": "drift_lost", "methods_and_checks": ["Plane-wave PAW DFT in the DFT code gave the probabilities with which the face reflects each Bloch state at the Fermi level of a half-infinite crystal into each other one. Boltzmann's equation then gave what that costs a current along the face, with the crystal's own band velocities and one mean free path for all states. Nothing is fitted. Each face is flat, and was relaxed in r²SCAN in its smallest repeat. All methods share those structures. Faces and their endings were chosen by their geometry, and not by their energies. drift_lost is 0 for a face that keeps every electron's velocity along it, and 1 for a diffuse one, and it passes 1 where electrons are turned back. One minus it is the specularity that gives a thick film the same resistivity under Fuchs' boundary condition on this crystal's own Fermi surface. That isn't the one that the free-electron formula would fit, nor the share that keeps its wavevector. The added resistivity times the thickness is for one such face on a film that is much thicker than the mean free path, and doesn't depend on that path. Both are means over the current's directions in the face, unless one is named. A point defect's cross-section is the rise in drift_lost over the flat bare face's, times the area for each defect. The atoms are frozen. Left out are roughness on scales beyond the cell, any conduction by surface states or by a covering layer itself, collisions while an electron lingers at the face, and a thin film's own quantised bands. This method missed its lab check. The main method differed from 14 measured rises in resistivity of thin single-crystal films, of 6 elemental metals, by a factor of 1.8 on average (all too low), with a guessed roughness or cover and the other face diffuse. In the one magnet it was over fourfold too low. It differed from 12 measured effects of covering or roughening a face by a factor of 2.0 on average, and on differences between one metal's covers did hardly better than predicting none. Nearly all of those measurements are from one laboratory. No compound has a firm check. Earlier calculations of scattering at faces missed too. For adsorbates in eight small cells, a cutoff of 570 eV, a thicker slab and a denser self-consistent mesh each moved drift_lost by at most 1.5%, four times the summed k-points by at most 3% (but one bare face's by 7%), and a deeper and finer relaxation by at most 6%. Cells 1.5 times as wide moved it by at most 3% for four rough faces and by +13% for an oxidised one, and raised four lone adsorbates' cross-sections by 0 to 23%. A smearing of 0.2 eV can itself change a face's reflections. Quantum wave packets, in tight-binding models fitted to DFT, were run on wide unrelaxed films 4 to 10 nm thick, with a lifetime of 15 fs. Their rise over the bulk's resistivity was the following multiple of this model's for the same finite film: 1.07 to 1.4 for rough Cu(111) and Cu(100), 1.4 to 1.6 for rough Rh(111), 1.6 to 2.4 for rough Mo(100), 0.8 to 0.9 for flat Cu(111), 1.2 to 1.3 for flat Rh(111), and 1.6 to 1.9 for flat Mo(100). On flat Cu(100) they gave a rise of 2 to 4%, where this model gives under 0.5%."], "members": [{"member": "Cu(111)", "r²SCAN": 0.197, "PBEsol": 0.199, "LAK": 0.202}, {"member": "Al(111)", "r²SCAN": 0.484, "PBEsol": 0.486, "LAK": 0.486}, {"member": "Al2Ca(111), ending in Al that lies 1.73 Å above the next layer, of Ca", "note": "Its values are averaged over the thermal window at 300 K, and aren't the Fermi level's alone. With one lifetime in place of one path, its drift_lost in r²SCAN is 0.51.", "r²SCAN": 0.486, "PBEsol": 0.482, "LAK": 0.49}, {"member": "Al2La(111), ending in Al that lies 1.76 Å above the next layer, of La", "r²SCAN": 0.928, "PBEsol": 0.963, "LAK": 0.904}, {"member": "Al2Sc(111), ending in Al that lies 1.64 Å above the next layer, of Sc", "r²SCAN": 0.507, "PBEsol": 0.498, "LAK": 0.52}, {"member": "Al2Ti(001), ending in Al", "note": "Its values are averaged over the thermal window at 300 K, and aren't the Fermi level's alone. With one lifetime in place of one path, its drift_lost in r²SCAN is 0.11.", "r²SCAN": 0.112, "PBEsol": 0.107, "LAK": 0.109}, {"member": "Al2Y(111), ending in Al that lies 1.70 Å above the next layer, of Y", "note": "Its values are averaged over the thermal window at 300 K, and aren't the Fermi level's alone. With one lifetime in place of one path, its drift_lost in r²SCAN is 0.56.", "r²SCAN": 0.505, "PBEsol": 0.51, "LAK": 0.52}, {"member": "Al3Hf(112)", "r²SCAN": 0.702, "PBEsol": 0.712, "LAK": 0.712, "PBEsol+SOC": 0.71}, {"member": "Al3Ir(11-20)", "r²SCAN": 0.152, "PBEsol": 0.325, "LAK": 0.132, "PBEsol+SOC": 0.348}, {"member": "Al3Li(111)", "r²SCAN": 0.688, "PBEsol": 0.685, "LAK": 0.686}, {"member": "Al3Lu(111)", "r²SCAN": 0.648, "PBEsol": 0.641, "LAK": 0.647}, {"member": "Al3Nb(112)", "note": "Its values are averaged over the thermal window at 300 K, and aren't the Fermi level's alone. With one lifetime in place of one path, its drift_lost in r²SCAN is 0.64.", "r²SCAN": 0.693, "PBEsol": 0.714, "LAK": 0.674}, {"member": "Al3Ta(112)", "note": "Its values are averaged over the thermal window at 300 K, and aren't the Fermi level's alone. With one lifetime in place of one path, its drift_lost in r²SCAN is 0.65.", "r²SCAN": 0.677, "PBEsol": 0.685, "LAK": 0.65, "PBEsol+SOC": 0.629}, {"member": "Al3Ti(112)", "r²SCAN": 0.681, "PBEsol": 0.696, "LAK": 0.692}, {"member": "Al3V(112)", "note": "Its values are averaged over the thermal window at 300 K, and aren't the Fermi level's alone. With one lifetime in place of one path, its drift_lost in r²SCAN is 0.55.", "r²SCAN": 0.621, "PBEsol": 0.67, "LAK": 0.585}, {"member": "Al3Y(0001)", "r²SCAN": 0.32, "PBEsol": 0.33, "LAK": 0.31}, {"member": "Al3Zr(001), ending in Al that lies 2.14 Å above the next layer, of Al and Zr", "r²SCAN": 0.048, "PBEsol": 0.048, "LAK": 0.054}, {"member": "Al4Ca(100)", "note": "Its values are averaged over the thermal window at 300 K, and aren't the Fermi level's alone. With one lifetime in place of one path, its drift_lost in r²SCAN is 0.27.", "r²SCAN": 0.279, "PBEsol": 0.275, "LAK": 0.28}, {"member": "Al5Mo(0001), ending in Al", "note": "Its values are averaged over the thermal window at 300 K, and aren't the Fermi level's alone. With one lifetime in place of one path, its drift_lost in r²SCAN is 0.40.", "r²SCAN": 0.43, "PBEsol": 0.419, "LAK": 0.432}, {"member": "Al5W(0001), ending in Al", "r²SCAN": 0.007, "PBEsol": 0.007, "LAK": 0.008, "PBEsol+SOC": 0.007}, {"member": "Al8Mo3(001), ending in Al that lies 1.16 Å above the next layer, of Mo", "note": "Its values are averaged over the thermal window at 300 K, and aren't the Fermi level's alone. With one lifetime in place of one path, its drift_lost in r²SCAN is 0.20.", "r²SCAN": 0.142, "PBEsol": 0.135, "LAK": 0.165}, {"member": "AuAl(010)", "r²SCAN": 0.23, "PBEsol": 0.238, "LAK": 0.237, "PBEsol+SOC": 0.239}, {"member": "AuAl2(110)", "note": "In this cell the flat bare face is unreconstructed, though in a wider one it reconstructs, and its drift_lost in r²SCAN is then 0.28 at the Fermi level.", "r²SCAN": 0.237, "PBEsol": 0.241, "LAK": 0.228, "PBEsol+SOC": 0.225}, {"member": "B2-OsSi(110)", "note": "Its own record has a doubt.", "r²SCAN": 0.554, "PBEsol": 0.533, "LAK": 0.579, "PBEsol+SOC": 0.386}, {"member": "B2-RuSi(110)", "r²SCAN": 0.272, "PBEsol": 0.251, "LAK": 0.288}, {"member": "B20-RhSi(100), ending in Rh and Si that lies 0.89 Å above the next layer, of Rh and Si", "note": "This chiral structure can have topological surface states, whose own conduction is left out, so its thin films may be far less resistive than these values suggest. Its values are averaged over the thermal window at 300 K, and aren't the Fermi level's alone. With one lifetime in place of one path, its drift_lost in r²SCAN is 0.17.", "r²SCAN": 0.187, "PBEsol": 0.194, "LAK": 0.182}, {"member": "C49-TiSi2(010), ending in Si that lies 1.99 Å above the next layer, of Ti", "note": "Its values are averaged over the thermal window at 300 K, and aren't the Fermi level's alone. With one lifetime in place of one path, its drift_lost in r²SCAN is 0.07.", "r²SCAN": 0.075, "PBEsol": 0.08, "LAK": 0.066}, {"member": "CaSi(010), ending in Ca that lies 0.75 Å above the next layer, of Si", "note": "Its values are averaged over the thermal window at 300 K, and aren't the Fermi level's alone. With one lifetime in place of one path, its drift_lost in r²SCAN is 0.03.", "r²SCAN": 0.023, "PBEsol": 0.025, "LAK": 0.03}, {"member": "CaSi2(0001), ending in Si that lies 0.95 Å above the next layer, of Si", "note": "Its values are averaged over the thermal window at 300 K, and aren't the Fermi level's alone. With one lifetime in place of one path, its drift_lost in r²SCAN is 0.15.", "r²SCAN": 0.096, "PBEsol": 0.144, "LAK": 0.061}, {"member": "Co(0001)"}, {"member": "Co2Si(010)"}, {"member": "CoAl(110)"}, {"member": "CoSi(100), ending in Co and Si that lies 0.87 Å above the next layer, of Co and Si", "note": "This chiral structure can have topological surface states, whose own conduction is left out, so its thin films may be far less resistive than these values suggest. Its values are averaged over the thermal window at 300 K, and aren't the Fermi level's alone. With one lifetime in place of one path, its drift_lost in r²SCAN is 0.17.", "r²SCAN": 0.147, "PBEsol": 0.166, "LAK": 0.151}, {"member": "CoSi2(111), ending in Si that lies 0.77 Å above the next layer, of Co", "r²SCAN": 0.31, "PBEsol": 0.333, "LAK": 0.293}, {"member": "Cr3Si(100), ending in Cr and Si"}, {"member": "Cu2Al3(11-20)", "r²SCAN": 0.295, "PBEsol": 0.27, "LAK": 0.309}, {"member": "Cu3Al(100)", "r²SCAN": 0.115, "PBEsol": 0.111, "LAK": 0.107}, {"member": "CuAl(001), ending in Al that lies 0.22 Å above the next layer, of Al (cut 1)", "note": "In this cell the flat bare face is unreconstructed, though in a wider one it reconstructs, and its drift_lost in r²SCAN is then 0.57 at the Fermi level.", "r²SCAN": 0.447, "PBEsol": 0.462, "LAK": 0.44}, {"member": "CuAl2(110), ending in Al that lies 1.35 Å above the next layer, of Al (cut 1)", "r²SCAN": 0.391, "PBEsol": 0.376, "LAK": 0.396}, {"member": "Hf2Si(110), ending in Hf that lies 0.87 Å above the next layer, of Si", "r²SCAN": 0.285, "PBEsol": 0.27, "LAK": 0.27, "PBEsol+SOC": 0.274}, {"member": "HfAl(001)", "note": "Its values are averaged over the thermal window at 300 K, and aren't the Fermi level's alone. With one lifetime in place of one path, its drift_lost in r²SCAN is 0.06.", "r²SCAN": 0.052, "PBEsol": 0.058, "LAK": 0.05, "PBEsol+SOC": 0.06}, {"member": "HfSi(010)", "r²SCAN": 0.337, "PBEsol": 0.357, "LAK": 0.349, "PBEsol+SOC": 0.252}, {"member": "HfSi2(010), ending in Si that lies 2.10 Å above the next layer, of Hf", "note": "Its values are averaged over the thermal window at 300 K, and aren't the Fermi level's alone. With one lifetime in place of one path, its drift_lost in r²SCAN is 0.03.", "r²SCAN": 0.044, "PBEsol": 0.048, "LAK": 0.049, "PBEsol+SOC": 0.049}, {"member": "Ir(111)", "r²SCAN": 0.509, "PBEsol": 0.531, "LAK": 0.48, "PBEsol+SOC": 0.49}, {"member": "IrAl(110)", "r²SCAN": 0.251, "PBEsol": 0.238, "LAK": 0.286, "PBEsol+SOC": 0.193}, {"member": "IrSi(101), ending in Ir that lies 0.21 Å above the next layer, of Si", "r²SCAN": 0.625, "PBEsol": 0.689, "LAK": 0.598, "PBEsol+SOC": 0.598}, {"member": "L12-Al3Zr(111)", "r²SCAN": 0.489, "PBEsol": 0.495, "LAK": 0.486}, {"member": "LaSi2(100)"}, {"member": "LiAl(110)", "r²SCAN": 0.606, "PBEsol": 0.652, "LAK": 0.614}, {"member": "LuSi(010), ending in Lu that lies 0.63 Å above the next layer, of Si", "r²SCAN": 0.058, "PBEsol": 0.067, "LAK": 0.045}, {"member": "Mo(110)", "r²SCAN": 0.099, "PBEsol": 0.106, "LAK": 0.089}, {"member": "Mo3Al(100), ending in Al and Mo", "note": "Its values are averaged over the thermal window at 300 K, and aren't the Fermi level's alone. With one lifetime in place of one path, its drift_lost in r²SCAN is 0.08.", "r²SCAN": 0.068, "PBEsol": 0.061, "LAK": 0.079}, {"member": "Mo3Si(100), ending in Mo and Si", "r²SCAN": 0.117, "PBEsol": 0.126, "LAK": 0.104}, {"member": "MoSi2(110)", "r²SCAN": 0.0, "PBEsol": 0.0, "LAK": 0.0}, {"member": "Nb3Al(100), ending in Al and Nb", "r²SCAN": 0.391, "PBEsol": 0.389, "LAK": 0.42}, {"member": "NbSi2(0001)", "note": "Its values are averaged over the thermal window at 300 K, and aren't the Fermi level's alone. With one lifetime in place of one path, its drift_lost in r²SCAN is 0.11.", "r²SCAN": 0.139, "PBEsol": 0.144, "LAK": 0.128}, {"member": "Ni2Al3(11-20)", "r²SCAN": 0.084, "PBEsol": 0.107, "LAK": 0.07}, {"member": "Ni2Si(010)", "r²SCAN": 0.296, "PBEsol": 0.3, "LAK": 0.289}, {"member": "Ni3Al(111)"}, {"member": "Ni3Si(111)", "note": "Its values are averaged over the thermal window at 300 K, and aren't the Fermi level's alone. With one lifetime in place of one path, its drift_lost in r²SCAN is 0.35.", "r²SCAN": 0.633, "PBEsol": 0.615, "LAK": 0.652}, {"member": "Ni5Al3(001), ending in Al and Ni that lies 1.86 Å above the next layer, of Al and Ni (cut 1)", "note": "Its values are averaged over the thermal window at 300 K, and aren't the Fermi level's alone. With one lifetime in place of one path, its drift_lost in r²SCAN is 0.28.", "r²SCAN": 0.303, "PBEsol": 0.293, "LAK": 0.302}, {"member": "NiAl(110)", "r²SCAN": 0.204, "PBEsol": 0.193, "LAK": 0.228}, {"member": "NiSi(010)", "note": "Its own record has a doubt.", "r²SCAN": 0.37, "PBEsol": 0.366, "LAK": 0.379}, {"member": "NiSi2(111), ending in Si that lies 0.78 Å above the next layer, of Ni", "r²SCAN": 0.495, "PBEsol": 0.497, "LAK": 0.506}, {"member": "Os2Al3(110)", "note": "Its values are averaged over the thermal window at 300 K, and aren't the Fermi level's alone. With one lifetime in place of one path, its drift_lost in r²SCAN is 0.43.", "r²SCAN": 0.318, "PBEsol": 0.355, "LAK": 0.299, "PBEsol+SOC": 0.325}, {"member": "OsAl(110)", "note": "In this cell the flat bare face is unreconstructed, though in a wider one it reconstructs, and its drift_lost in r²SCAN is then 0.58 at the Fermi level.", "r²SCAN": 0.496, "PBEsol": 0.519, "LAK": 0.472, "PBEsol+SOC": 0.417}, {"member": "Pd2Si(0001), ending in Pd and Si that lies 1.75 Å above the next layer, of Pd and Si (cut 1)", "r²SCAN": 0.055, "PBEsol": 0.054, "LAK": 0.055}, {"member": "PdAl(210), ending in Al and Pd that lies 0.21 Å above the next layer, of Al and Pd", "note": "This chiral structure can have topological surface states, whose own conduction is left out, so its thin films may be far less resistive than these values suggest.", "r²SCAN": 0.637, "PBEsol": 0.624, "LAK": 0.641}, {"member": "PdSi(010)", "r²SCAN": 0.465, "PBEsol": 0.448, "LAK": 0.5}, {"member": "Pt2Al3(01-12)", "r²SCAN": 0.512, "PBEsol": 0.507, "LAK": 0.51, "PBEsol+SOC": 0.547}, {"member": "Pt2Si(112)", "r²SCAN": 0.762, "PBEsol": 0.75, "LAK": 0.777, "PBEsol+SOC": 0.79}, {"member": "PtAl(100), ending in Al and Pt that lies 0.92 Å above the next layer, of Al and Pt (cut 1)", "note": "This chiral structure can have topological surface states, whose own conduction is left out, so its thin films may be far less resistive than these values suggest. Its values are averaged over the thermal window at 300 K, and aren't the Fermi level's alone. With one lifetime in place of one path, its drift_lost in r²SCAN is 0.48.", "r²SCAN": 0.416, "PBEsol": 0.409, "LAK": 0.415, "PBEsol+SOC": 0.363}, {"member": "PtAl2(110)", "r²SCAN": 0.359, "PBEsol": 0.352, "LAK": 0.353, "PBEsol+SOC": 0.344}, {"member": "PtSi(010)", "r²SCAN": 0.295, "PBEsol": 0.283, "LAK": 0.311, "PBEsol+SOC": 0.296}, {"member": "Rh(111)", "r²SCAN": 0.642, "PBEsol": 0.63, "LAK": 0.66}, {"member": "Rh2Si(010)", "r²SCAN": 0.458, "PBEsol": 0.472, "LAK": 0.465}, {"member": "RhAl(110)", "note": "Its values are averaged over the thermal window at 300 K, and aren't the Fermi level's alone. With one lifetime in place of one path, its drift_lost in r²SCAN is 0.09.", "r²SCAN": 0.102, "PBEsol": 0.107, "LAK": 0.093}, {"member": "RhSi(010)", "r²SCAN": 0.697, "PBEsol": 0.713, "LAK": 0.702}, {"member": "Ru(0001)", "r²SCAN": 0.034, "PBEsol": 0.033, "LAK": 0.035}, {"member": "Ru2Al3(110)", "r²SCAN": 0.401, "PBEsol": 0.388, "LAK": 0.418}, {"member": "Ru2Si(010)", "r²SCAN": 0.472, "PBEsol": 0.502, "LAK": 0.456}, {"member": "RuAl(110)", "r²SCAN": 0.417, "PBEsol": 0.419, "LAK": 0.407}, {"member": "Sc2Al(11-20)"}, {"member": "ScAl(110)", "note": "In this cell the flat bare face is unreconstructed, though in a wider one it reconstructs, and its drift_lost in r²SCAN is then 0.04 at the Fermi level. Its values are averaged over the thermal window at 300 K, and aren't the Fermi level's alone. With one lifetime in place of one path, its drift_lost in r²SCAN is 0.05.", "r²SCAN": 0.03, "PBEsol": 0.033, "LAK": 0.028}, {"member": "ScSi(010), ending in Sc that lies 0.58 Å above the next layer, of Si", "r²SCAN": 0.033, "PBEsol": 0.038, "LAK": 0.037}, {"member": "Ta2Si(110), ending in Ta that lies 0.75 Å above the next layer, of Si", "note": "Its values are averaged over the thermal window at 300 K, and aren't the Fermi level's alone. With one lifetime in place of one path, its drift_lost in r²SCAN is 0.25. Its own record has a doubt.", "r²SCAN": 0.239, "PBEsol": 0.225, "LAK": 0.24, "PBEsol+SOC": 0.174}, {"member": "TaSi2(0001)", "note": "Its values are averaged over the thermal window at 300 K, and aren't the Fermi level's alone. With one lifetime in place of one path, its drift_lost in r²SCAN is 0.10.", "r²SCAN": 0.124, "PBEsol": 0.132, "LAK": 0.112, "PBEsol+SOC": 0.088}, {"member": "Ti3Al(0001)"}, {"member": "TiAl(111)", "r²SCAN": 0.831, "PBEsol": 0.86, "LAK": 0.813}, {"member": "TiSi(010)", "r²SCAN": 0.346, "PBEsol": 0.373, "LAK": 0.341}, {"member": "TiSi2(001)", "note": "In this cell the flat bare face is unreconstructed, though in a wider one it reconstructs, and its drift_lost in r²SCAN is then 0.26 at the Fermi level. Its values are averaged over the thermal window at 300 K, and aren't the Fermi level's alone. With one lifetime in place of one path, its drift_lost in r²SCAN is 0.08.", "r²SCAN": 0.093, "PBEsol": 0.096, "LAK": 0.09}, {"member": "V3Si(100), ending in Si and V"}, {"member": "VSi2(0001)"}, {"member": "W(110)", "note": "Its values are averaged over the thermal window at 300 K, and aren't the Fermi level's alone. With one lifetime in place of one path, its drift_lost in r²SCAN is 0.03.", "r²SCAN": 0.043, "PBEsol": 0.059, "LAK": 0.027, "PBEsol+SOC": 0.066}, {"member": "YAl(010), ending in Y that lies 0.75 Å above the next layer, of Al"}, {"member": "YSi(010), ending in Y that lies 0.68 Å above the next layer, of Si", "r²SCAN": 0.067, "PBEsol": 0.073, "LAK": 0.065}, {"member": "Zr2Si(110), ending in Zr that lies 0.87 Å above the next layer, of Si", "r²SCAN": 0.281, "PBEsol": 0.264, "LAK": 0.303}, {"member": "Zr3Al(111)", "note": "Its own record has a doubt.", "r²SCAN": 0.87, "PBEsol": 0.85, "LAK": 0.842}, {"member": "Zr4Al3(10-10), ending in Zr that lies 0.79 Å above the next layer, of Al", "note": "Its values are averaged over the thermal window at 300 K, and aren't the Fermi level's alone. With one lifetime in place of one path, its drift_lost in r²SCAN is 0.19.", "r²SCAN": 0.206, "PBEsol": 0.161, "LAK": 0.246}, {"member": "ZrAl(001)", "note": "Its values are averaged over the thermal window at 300 K, and aren't the Fermi level's alone. With one lifetime in place of one path, its drift_lost in r²SCAN is 0.07.", "r²SCAN": 0.057, "PBEsol": 0.059, "LAK": 0.052}, {"member": "ZrSi(010), ending in Zr that lies 0.67 Å above the next layer, of Si", "note": "Its values are averaged over the thermal window at 300 K, and aren't the Fermi level's alone. With one lifetime in place of one path, its drift_lost in r²SCAN is 0.06.", "r²SCAN": 0.055, "PBEsol": 0.064, "LAK": 0.05}, {"member": "alpha-FeSi2(001), ending in Si that lies 1.39 Å above the next layer, of Fe"}]}, {"quantity": "one face's added resistivity times the film's thickness, in µΩ cm nm", "methods_and_checks": ["Plane-wave PAW DFT in the DFT code gave the probabilities with which the face reflects each Bloch state at the Fermi level of a half-infinite crystal into each other one. Boltzmann's equation then gave what that costs a current along the face, with the crystal's own band velocities and one mean free path for all states. Nothing is fitted. Each face is flat, and was relaxed in r²SCAN in its smallest repeat. All methods share those structures. Faces and their endings were chosen by their geometry, and not by their energies. drift_lost is 0 for a face that keeps every electron's velocity along it, and 1 for a diffuse one, and it passes 1 where electrons are turned back. One minus it is the specularity that gives a thick film the same resistivity under Fuchs' boundary condition on this crystal's own Fermi surface. That isn't the one that the free-electron formula would fit, nor the share that keeps its wavevector. The added resistivity times the thickness is for one such face on a film that is much thicker than the mean free path, and doesn't depend on that path. Both are means over the current's directions in the face, unless one is named. A point defect's cross-section is the rise in drift_lost over the flat bare face's, times the area for each defect. The atoms are frozen. Left out are roughness on scales beyond the cell, any conduction by surface states or by a covering layer itself, collisions while an electron lingers at the face, and a thin film's own quantised bands. This method missed its lab check. The main method differed from 14 measured rises in resistivity of thin single-crystal films, of 6 elemental metals, by a factor of 1.8 on average (all too low), with a guessed roughness or cover and the other face diffuse. In the one magnet it was over fourfold too low. It differed from 12 measured effects of covering or roughening a face by a factor of 2.0 on average, and on differences between one metal's covers did hardly better than predicting none. Nearly all of those measurements are from one laboratory. No compound has a firm check. Earlier calculations of scattering at faces missed too. For adsorbates in eight small cells, a cutoff of 570 eV, a thicker slab and a denser self-consistent mesh each moved drift_lost by at most 1.5%, four times the summed k-points by at most 3% (but one bare face's by 7%), and a deeper and finer relaxation by at most 6%. Cells 1.5 times as wide moved it by at most 3% for four rough faces and by +13% for an oxidised one, and raised four lone adsorbates' cross-sections by 0 to 23%. A smearing of 0.2 eV can itself change a face's reflections. Quantum wave packets, in tight-binding models fitted to DFT, were run on wide unrelaxed films 4 to 10 nm thick, with a lifetime of 15 fs. Their rise over the bulk's resistivity was the following multiple of this model's for the same finite film: 1.07 to 1.4 for rough Cu(111) and Cu(100), 1.4 to 1.6 for rough Rh(111), 1.6 to 2.4 for rough Mo(100), 0.8 to 0.9 for flat Cu(111), 1.2 to 1.3 for flat Rh(111), and 1.6 to 1.9 for flat Mo(100). On flat Cu(100) they gave a rise of 2 to 4%, where this model gives under 0.5%."], "members": [{"member": "Cu(111)", "r²SCAN": 2.3, "PBEsol": 2.3, "LAK": 2.38}, {"member": "Al(111)", "r²SCAN": 4.58, "PBEsol": 4.34, "LAK": 4.69}, {"member": "Al2Ca(111), ending in Al that lies 1.73 Å above the next layer, of Ca", "note": "Its values are averaged over the thermal window at 300 K, and aren't the Fermi level's alone. With one lifetime in place of one path, its drift_lost in r²SCAN is 0.51.", "r²SCAN": 8.68, "PBEsol": 8.4, "LAK": 8.76}, {"member": "Al2La(111), ending in Al that lies 1.76 Å above the next layer, of La", "r²SCAN": 28.74, "PBEsol": 28.63, "LAK": 28.42}, {"member": "Al2Sc(111), ending in Al that lies 1.64 Å above the next layer, of Sc", "r²SCAN": 13.37, "PBEsol": 13.28, "LAK": 13.73}, {"member": "Al2Ti(001), ending in Al", "note": "Its values are averaged over the thermal window at 300 K, and aren't the Fermi level's alone. With one lifetime in place of one path, its drift_lost in r²SCAN is 0.11.", "r²SCAN": 2.97, "PBEsol": 2.9, "LAK": 2.96}, {"member": "Al2Y(111), ending in Al that lies 1.70 Å above the next layer, of Y", "note": "Its values are averaged over the thermal window at 300 K, and aren't the Fermi level's alone. With one lifetime in place of one path, its drift_lost in r²SCAN is 0.56.", "r²SCAN": 16.08, "PBEsol": 15.87, "LAK": 17.25}, {"member": "Al3Hf(112)", "r²SCAN": 18.6, "PBEsol": 18.83, "LAK": 18.83, "PBEsol+SOC": 18.99}, {"member": "Al3Ir(11-20)", "r²SCAN": 7.2, "PBEsol": 13.29, "LAK": 6.22, "PBEsol+SOC": 14.71}, {"member": "Al3Li(111)", "r²SCAN": 9.96, "PBEsol": 9.68, "LAK": 10.12}, {"member": "Al3Lu(111)", "r²SCAN": 14.23, "PBEsol": 13.58, "LAK": 14.3}, {"member": "Al3Nb(112)", "note": "Its values are averaged over the thermal window at 300 K, and aren't the Fermi level's alone. With one lifetime in place of one path, its drift_lost in r²SCAN is 0.64.", "r²SCAN": 110.66, "PBEsol": 104.39, "LAK": 111.12}, {"member": "Al3Ta(112)", "note": "Its values are averaged over the thermal window at 300 K, and aren't the Fermi level's alone. With one lifetime in place of one path, its drift_lost in r²SCAN is 0.65.", "r²SCAN": 79.0, "PBEsol": 73.6, "LAK": 68.86, "PBEsol+SOC": 87.12}, {"member": "Al3Ti(112)", "r²SCAN": 17.2, "PBEsol": 17.56, "LAK": 17.49}, {"member": "Al3V(112)", "note": "Its values are averaged over the thermal window at 300 K, and aren't the Fermi level's alone. With one lifetime in place of one path, its drift_lost in r²SCAN is 0.55.", "r²SCAN": 114.64, "PBEsol": 93.84, "LAK": 112.0}, {"member": "Al3Y(0001)", "r²SCAN": 19.18, "PBEsol": 20.12, "LAK": 17.77}, {"member": "Al3Zr(001), ending in Al that lies 2.14 Å above the next layer, of Al and Zr", "r²SCAN": 1.19, "PBEsol": 1.16, "LAK": 1.35}, {"member": "Al4Ca(100)", "note": "Its values are averaged over the thermal window at 300 K, and aren't the Fermi level's alone. With one lifetime in place of one path, its drift_lost in r²SCAN is 0.27.", "r²SCAN": 16.3, "PBEsol": 14.12, "LAK": 16.81}, {"member": "Al5Mo(0001), ending in Al", "note": "Its values are averaged over the thermal window at 300 K, and aren't the Fermi level's alone. With one lifetime in place of one path, its drift_lost in r²SCAN is 0.40.", "r²SCAN": 20.4, "PBEsol": 19.85, "LAK": 20.44}, {"member": "Al5W(0001), ending in Al", "r²SCAN": 0.31, "PBEsol": 0.28, "LAK": 0.34, "PBEsol+SOC": 0.29}, {"member": "Al8Mo3(001), ending in Al that lies 1.16 Å above the next layer, of Mo", "note": "Its values are averaged over the thermal window at 300 K, and aren't the Fermi level's alone. With one lifetime in place of one path, its drift_lost in r²SCAN is 0.20.", "r²SCAN": 147.7, "PBEsol": 118.07, "LAK": 187.32}, {"member": "AuAl(010)", "r²SCAN": 4.71, "PBEsol": 4.78, "LAK": 4.83, "PBEsol+SOC": 5.0}, {"member": "AuAl2(110)", "note": "In this cell the flat bare face is unreconstructed, though in a wider one it reconstructs, and its drift_lost in r²SCAN is then 0.28 at the Fermi level.", "r²SCAN": 4.21, "PBEsol": 4.24, "LAK": 4.05, "PBEsol+SOC": 4.49}, {"member": "B2-OsSi(110)", "note": "Its own record has a doubt.", "r²SCAN": 17.2, "PBEsol": 16.01, "LAK": 18.48, "PBEsol+SOC": 15.46}, {"member": "B2-RuSi(110)", "r²SCAN": 8.92, "PBEsol": 7.79, "LAK": 9.29}, {"member": "B20-RhSi(100), ending in Rh and Si that lies 0.89 Å above the next layer, of Rh and Si", "note": "This chiral structure can have topological surface states, whose own conduction is left out, so its thin films may be far less resistive than these values suggest. Its values are averaged over the thermal window at 300 K, and aren't the Fermi level's alone. With one lifetime in place of one path, its drift_lost in r²SCAN is 0.17.", "r²SCAN": 24.63, "PBEsol": 25.1, "LAK": 24.34}, {"member": "C49-TiSi2(010), ending in Si that lies 1.99 Å above the next layer, of Ti", "note": "Its values are averaged over the thermal window at 300 K, and aren't the Fermi level's alone. With one lifetime in place of one path, its drift_lost in r²SCAN is 0.07.", "r²SCAN": 1.75, "PBEsol": 1.91, "LAK": 1.52}, {"member": "CaSi(010), ending in Ca that lies 0.75 Å above the next layer, of Si", "note": "Its values are averaged over the thermal window at 300 K, and aren't the Fermi level's alone. With one lifetime in place of one path, its drift_lost in r²SCAN is 0.03.", "r²SCAN": 0.73, "PBEsol": 0.66, "LAK": 1.08}, {"member": "CaSi2(0001), ending in Si that lies 0.95 Å above the next layer, of Si", "note": "Its values are averaged over the thermal window at 300 K, and aren't the Fermi level's alone. With one lifetime in place of one path, its drift_lost in r²SCAN is 0.15.", "r²SCAN": 3.24, "PBEsol": 4.18, "LAK": 2.5}, {"member": "Co(0001)"}, {"member": "Co2Si(010)"}, {"member": "CoAl(110)"}, {"member": "CoSi(100), ending in Co and Si that lies 0.87 Å above the next layer, of Co and Si", "note": "This chiral structure can have topological surface states, whose own conduction is left out, so its thin films may be far less resistive than these values suggest. Its values are averaged over the thermal window at 300 K, and aren't the Fermi level's alone. With one lifetime in place of one path, its drift_lost in r²SCAN is 0.17.", "r²SCAN": 30.02, "PBEsol": 29.68, "LAK": 35.31}, {"member": "CoSi2(111), ending in Si that lies 0.77 Å above the next layer, of Co", "r²SCAN": 5.85, "PBEsol": 6.18, "LAK": 5.57}, {"member": "Cr3Si(100), ending in Cr and Si"}, {"member": "Cu2Al3(11-20)", "r²SCAN": 8.37, "PBEsol": 7.27, "LAK": 8.8}, {"member": "Cu3Al(100)", "r²SCAN": 1.93, "PBEsol": 1.78, "LAK": 1.88}, {"member": "CuAl(001), ending in Al that lies 0.22 Å above the next layer, of Al (cut 1)", "note": "In this cell the flat bare face is unreconstructed, though in a wider one it reconstructs, and its drift_lost in r²SCAN is then 0.57 at the Fermi level.", "r²SCAN": 10.48, "PBEsol": 10.72, "LAK": 10.34}, {"member": "CuAl2(110), ending in Al that lies 1.35 Å above the next layer, of Al (cut 1)", "r²SCAN": 5.12, "PBEsol": 4.69, "LAK": 5.33}, {"member": "Hf2Si(110), ending in Hf that lies 0.87 Å above the next layer, of Si", "r²SCAN": 9.63, "PBEsol": 8.47, "LAK": 9.21, "PBEsol+SOC": 8.74}, {"member": "HfAl(001)", "note": "Its values are averaged over the thermal window at 300 K, and aren't the Fermi level's alone. With one lifetime in place of one path, its drift_lost in r²SCAN is 0.06.", "r²SCAN": 1.17, "PBEsol": 1.32, "LAK": 1.12, "PBEsol+SOC": 1.35}, {"member": "HfSi(010)", "r²SCAN": 22.08, "PBEsol": 22.16, "LAK": 23.66, "PBEsol+SOC": 20.97}, {"member": "HfSi2(010), ending in Si that lies 2.10 Å above the next layer, of Hf", "note": "Its values are averaged over the thermal window at 300 K, and aren't the Fermi level's alone. With one lifetime in place of one path, its drift_lost in r²SCAN is 0.03.", "r²SCAN": 0.99, "PBEsol": 1.08, "LAK": 1.06, "PBEsol+SOC": 1.11}, {"member": "Ir(111)", "r²SCAN": 2.98, "PBEsol": 3.12, "LAK": 2.84, "PBEsol+SOC": 3.06}, {"member": "IrAl(110)", "r²SCAN": 10.92, "PBEsol": 9.72, "LAK": 13.95, "PBEsol+SOC": 8.38}, {"member": "IrSi(101), ending in Ir that lies 0.21 Å above the next layer, of Si", "r²SCAN": 20.79, "PBEsol": 21.96, "LAK": 20.7, "PBEsol+SOC": 20.48}, {"member": "L12-Al3Zr(111)", "r²SCAN": 8.58, "PBEsol": 8.53, "LAK": 8.54}, {"member": "LaSi2(100)"}, {"member": "LiAl(110)", "r²SCAN": 48.07, "PBEsol": 37.79, "LAK": 62.03}, {"member": "LuSi(010), ending in Lu that lies 0.63 Å above the next layer, of Si", "r²SCAN": 2.41, "PBEsol": 2.6, "LAK": 1.84}, {"member": "Mo(110)", "r²SCAN": 1.04, "PBEsol": 1.08, "LAK": 0.97}, {"member": "Mo3Al(100), ending in Al and Mo", "note": "Its values are averaged over the thermal window at 300 K, and aren't the Fermi level's alone. With one lifetime in place of one path, its drift_lost in r²SCAN is 0.08.", "r²SCAN": 2.39, "PBEsol": 2.13, "LAK": 2.71}, {"member": "Mo3Si(100), ending in Mo and Si", "r²SCAN": 2.33, "PBEsol": 2.5, "LAK": 2.1}, {"member": "MoSi2(110)", "r²SCAN": 0.0, "PBEsol": 0.0, "LAK": 0.0}, {"member": "Nb3Al(100), ending in Al and Nb", "r²SCAN": 4.61, "PBEsol": 4.8, "LAK": 4.7}, {"member": "NbSi2(0001)", "note": "Its values are averaged over the thermal window at 300 K, and aren't the Fermi level's alone. With one lifetime in place of one path, its drift_lost in r²SCAN is 0.11.", "r²SCAN": 4.07, "PBEsol": 4.36, "LAK": 3.65}, {"member": "Ni2Al3(11-20)", "r²SCAN": 2.55, "PBEsol": 2.98, "LAK": 2.22}, {"member": "Ni2Si(010)", "r²SCAN": 6.19, "PBEsol": 6.29, "LAK": 6.03}, {"member": "Ni3Al(111)"}, {"member": "Ni3Si(111)", "note": "Its values are averaged over the thermal window at 300 K, and aren't the Fermi level's alone. With one lifetime in place of one path, its drift_lost in r²SCAN is 0.35.", "r²SCAN": 31.91, "PBEsol": 34.27, "LAK": 29.65}, {"member": "Ni5Al3(001), ending in Al and Ni that lies 1.86 Å above the next layer, of Al and Ni (cut 1)", "note": "Its values are averaged over the thermal window at 300 K, and aren't the Fermi level's alone. With one lifetime in place of one path, its drift_lost in r²SCAN is 0.28.", "r²SCAN": 8.84, "PBEsol": 8.39, "LAK": 9.03}, {"member": "NiAl(110)", "r²SCAN": 2.82, "PBEsol": 2.66, "LAK": 3.18}, {"member": "NiSi(010)", "note": "Its own record has a doubt.", "r²SCAN": 8.03, "PBEsol": 7.95, "LAK": 8.25}, {"member": "NiSi2(111), ending in Si that lies 0.78 Å above the next layer, of Ni", "r²SCAN": 15.02, "PBEsol": 14.08, "LAK": 15.86}, {"member": "Os2Al3(110)", "note": "Its values are averaged over the thermal window at 300 K, and aren't the Fermi level's alone. With one lifetime in place of one path, its drift_lost in r²SCAN is 0.43.", "r²SCAN": 18.39, "PBEsol": 19.6, "LAK": 17.23, "PBEsol+SOC": 19.32}, {"member": "OsAl(110)", "note": "In this cell the flat bare face is unreconstructed, though in a wider one it reconstructs, and its drift_lost in r²SCAN is then 0.58 at the Fermi level.", "r²SCAN": 5.43, "PBEsol": 5.63, "LAK": 5.23, "PBEsol+SOC": 4.85}, {"member": "Pd2Si(0001), ending in Pd and Si that lies 1.75 Å above the next layer, of Pd and Si (cut 1)", "r²SCAN": 2.75, "PBEsol": 2.82, "LAK": 2.63}, {"member": "PdAl(210), ending in Al and Pd that lies 0.21 Å above the next layer, of Al and Pd", "note": "This chiral structure can have topological surface states, whose own conduction is left out, so its thin films may be far less resistive than these values suggest.", "r²SCAN": 21.73, "PBEsol": 21.7, "LAK": 21.5}, {"member": "PdSi(010)", "r²SCAN": 10.68, "PBEsol": 10.49, "LAK": 11.32}, {"member": "Pt2Al3(01-12)", "r²SCAN": 14.8, "PBEsol": 14.48, "LAK": 14.87, "PBEsol+SOC": 16.32}, {"member": "Pt2Si(112)", "r²SCAN": 22.87, "PBEsol": 22.64, "LAK": 23.28, "PBEsol+SOC": 24.61}, {"member": "PtAl(100), ending in Al and Pt that lies 0.92 Å above the next layer, of Al and Pt (cut 1)", "note": "This chiral structure can have topological surface states, whose own conduction is left out, so its thin films may be far less resistive than these values suggest. Its values are averaged over the thermal window at 300 K, and aren't the Fermi level's alone. With one lifetime in place of one path, its drift_lost in r²SCAN is 0.48.", "r²SCAN": 30.06, "PBEsol": 28.59, "LAK": 32.19, "PBEsol+SOC": 24.71}, {"member": "PtAl2(110)", "r²SCAN": 5.22, "PBEsol": 5.1, "LAK": 5.14, "PBEsol+SOC": 5.31}, {"member": "PtSi(010)", "r²SCAN": 8.6, "PBEsol": 8.47, "LAK": 8.92, "PBEsol+SOC": 8.21}, {"member": "Rh(111)", "r²SCAN": 3.33, "PBEsol": 3.29, "LAK": 3.42}, {"member": "Rh2Si(010)", "r²SCAN": 10.76, "PBEsol": 10.71, "LAK": 11.14}, {"member": "RhAl(110)", "note": "Its values are averaged over the thermal window at 300 K, and aren't the Fermi level's alone. With one lifetime in place of one path, its drift_lost in r²SCAN is 0.09.", "r²SCAN": 2.88, "PBEsol": 2.95, "LAK": 2.71}, {"member": "RhSi(010)", "r²SCAN": 138.72, "PBEsol": 136.61, "LAK": 142.43}, {"member": "Ru(0001)", "r²SCAN": 0.24, "PBEsol": 0.24, "LAK": 0.25}, {"member": "Ru2Al3(110)", "r²SCAN": 20.44, "PBEsol": 19.19, "LAK": 21.42}, {"member": "Ru2Si(010)", "r²SCAN": 17.64, "PBEsol": 18.09, "LAK": 17.68}, {"member": "RuAl(110)", "r²SCAN": 4.55, "PBEsol": 4.56, "LAK": 4.46}, {"member": "Sc2Al(11-20)"}, {"member": "ScAl(110)", "note": "In this cell the flat bare face is unreconstructed, though in a wider one it reconstructs, and its drift_lost in r²SCAN is then 0.04 at the Fermi level. Its values are averaged over the thermal window at 300 K, and aren't the Fermi level's alone. With one lifetime in place of one path, its drift_lost in r²SCAN is 0.05.", "r²SCAN": 1.13, "PBEsol": 1.24, "LAK": 1.06}, {"member": "ScSi(010), ending in Sc that lies 0.58 Å above the next layer, of Si", "r²SCAN": 1.21, "PBEsol": 1.28, "LAK": 1.26}, {"member": "Ta2Si(110), ending in Ta that lies 0.75 Å above the next layer, of Si", "note": "Its values are averaged over the thermal window at 300 K, and aren't the Fermi level's alone. With one lifetime in place of one path, its drift_lost in r²SCAN is 0.25. Its own record has a doubt.", "r²SCAN": 6.76, "PBEsol": 6.43, "LAK": 6.7, "PBEsol+SOC": 7.32}, {"member": "TaSi2(0001)", "note": "Its values are averaged over the thermal window at 300 K, and aren't the Fermi level's alone. With one lifetime in place of one path, its drift_lost in r²SCAN is 0.10.", "r²SCAN": 3.3, "PBEsol": 3.61, "LAK": 2.83, "PBEsol+SOC": 2.34}, {"member": "Ti3Al(0001)"}, {"member": "TiAl(111)", "r²SCAN": 15.15, "PBEsol": 15.26, "LAK": 14.82}, {"member": "TiSi(010)", "r²SCAN": 21.57, "PBEsol": 22.14, "LAK": 21.92}, {"member": "TiSi2(001)", "note": "In this cell the flat bare face is unreconstructed, though in a wider one it reconstructs, and its drift_lost in r²SCAN is then 0.26 at the Fermi level. Its values are averaged over the thermal window at 300 K, and aren't the Fermi level's alone. With one lifetime in place of one path, its drift_lost in r²SCAN is 0.08.", "r²SCAN": 1.52, "PBEsol": 1.59, "LAK": 1.48}, {"member": "V3Si(100), ending in Si and V"}, {"member": "VSi2(0001)"}, {"member": "W(110)", "note": "Its values are averaged over the thermal window at 300 K, and aren't the Fermi level's alone. With one lifetime in place of one path, its drift_lost in r²SCAN is 0.03.", "r²SCAN": 0.62, "PBEsol": 0.79, "LAK": 0.44, "PBEsol+SOC": 1.05}, {"member": "YAl(010), ending in Y that lies 0.75 Å above the next layer, of Al"}, {"member": "YSi(010), ending in Y that lies 0.68 Å above the next layer, of Si", "r²SCAN": 3.68, "PBEsol": 3.76, "LAK": 3.55}, {"member": "Zr2Si(110), ending in Zr that lies 0.87 Å above the next layer, of Si", "r²SCAN": 9.03, "PBEsol": 8.02, "LAK": 10.24}, {"member": "Zr3Al(111)", "note": "Its own record has a doubt.", "r²SCAN": 21.67, "PBEsol": 21.26, "LAK": 20.82}, {"member": "Zr4Al3(10-10), ending in Zr that lies 0.79 Å above the next layer, of Al", "note": "Its values are averaged over the thermal window at 300 K, and aren't the Fermi level's alone. With one lifetime in place of one path, its drift_lost in r²SCAN is 0.19.", "r²SCAN": 5.54, "PBEsol": 4.05, "LAK": 7.16}, {"member": "ZrAl(001)", "note": "Its values are averaged over the thermal window at 300 K, and aren't the Fermi level's alone. With one lifetime in place of one path, its drift_lost in r²SCAN is 0.07.", "r²SCAN": 1.27, "PBEsol": 1.32, "LAK": 1.16}, {"member": "ZrSi(010), ending in Zr that lies 0.67 Å above the next layer, of Si", "note": "Its values are averaged over the thermal window at 300 K, and aren't the Fermi level's alone. With one lifetime in place of one path, its drift_lost in r²SCAN is 0.06.", "r²SCAN": 1.92, "PBEsol": 2.28, "LAK": 1.76}, {"member": "alpha-FeSi2(001), ending in Si that lies 1.39 Å above the next layer, of Fe"}]}]}